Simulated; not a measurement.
{"molecule": "Cu(acac)(PF3)", "what": "The cross section and rate for the ionisation of (acetylacetonato)(trifluorophosphine)copper by electrons, with its polarisability, in the gas", "formula": "C5H7CuF3O2P", "ligands": {"acac": "acetylacetonato", "PF3": "trifluorophosphine"}, "about": "Each species is calculated as one molecule in vacuum, in its lowest form found. Molecules are chosen to fill series, and some have never been made.", "series": ["The ions of Cu(PF3)X, in the gas", "The ions of Cu(acac)L (L neutral), in the gas"], "method": {"structure": "The lowest form found of the neutral, a singlet, from starts that the learned potential OrbMol-v2 proposed. It was relaxed in ωB97X-D3(BJ), in PySCF.", "cross_section": "The binary-encounter-Bethe (BEB) model of Kim and Rudd (Phys. Rev. A 50, 3954), a formula with no fitted constant, on the binding and kinetic energies of Hartree–Fock orbitals from PySCF 2.15.1. Those are in def2-TZVP. The level with the largest share (99%) of the orbital that ωB97X-D3(BJ)'s ion lacks is moved to ωB97M-V's vertical ionisation energy, as is any that lies above that, and the others keep Hartree–Fock's energies, which are often too deep. The rates depend strongly on those levels, so they're rougher than the peak. It's the total over all the ions that a collision gives, but leaves out excitation followed by autoionisation. Orbitals of like energies are listed together. Atoms beyond Ne have that basis uncontracted, and SBKJC core potentials, after Huo and Kim (Chem. Phys. Lett. 319, 576). Ionisation from those cores is left out.", "on_G₀W₀'s_levels": "The same sum, on ωB97X-D3(BJ)'s orbitals in that basis, with their binding energies from PySCF's G₀W₀ (density-fitted, by analytic continuation), and with no level moved. Each estimates a band of the photoelectron spectrum, without spin–orbit coupling, though beyond about 20 eV a real band often breaks up into satellites. Levels that DFT puts deeper than 40 eV only keep DFT's energies, and are marked so. A level's make-up is Löwdin's, in the free atoms' orbitals.", "dipole_and_polarisability": "ωB97M-V without its VV10 term, in PySCF, with all electrons in x2c-TZVPPall and diffuse functions. The polarisability is the electronic part alone, from the dipole in small static fields."}, "checks_against_measurements": ["On 1 measured peak cross section of a transition metal's compound, BEB on Hartree–Fock's levels is off by 0.30 Å² (2.0%), but that is too few to judge. BEB on G₀W₀'s levels is off by 9.7%.", "The rates, and the cross sections away from the peak, aren't checked.", "On 23 measured first photoelectron bands of transition metals' compounds (mostly closed shells), G₀W₀ is off by a mean of 0.25 eV (2.6%) and at most 0.7 eV, which passes the limit of 5% that was set beforehand. Their deeper levels aren't checked.", "On 16 measured polarisabilities (of hydrides, halides, three metallocenes and OsO4), ωB97M-V is off by a mean of 0.31 Å³ (3.6%), which passes the limit of 6% that was set beforehand, as do its trends. It had no case like this one, so this counts as unchecked."], "doubts": ["Some of these results are doubtful; see the notes after them."], "vertical_ionisation_energy_eV": {"ωB97M-V": 8.33, "PBE0-D3(BJ)": 8.29, "r²SCAN-D4": 7.96, "B2GP-PLYP-D3(BJ)": 8.48}, "Hartree–Fock_orbitals_[binding_eV,kinetic_eV,electrons]": [[8.7, 38.6, 2, "moved to the ionisation energy"], [10.3, 106.9, 2], [12.1, 128.1, 2], [12.5, 106.4, 2], [12.8, 110.8, 2], [13.3, 153.4, 4], [13.7, 212.9, 2], [14.3, 130.5, 2], [14.5, 188.6, 2], [14.7, 57.1, 2], [15.0, 35.8, 2], [15.2, 66.9, 2], [15.9, 37.6, 2], [16.0, 49.1, 2], [16.1, 120.4, 2], [16.3, 34.7, 2], [17.7, 44.4, 2], [18.2, 59.9, 2], [18.9, 90.9, 2], [19.3, 88.7, 4], [19.6, 56.3, 2], [20.5, 81.9, 4], [21.5, 47.2, 2], [21.8, 68.4, 2], [22.3, 75.6, 4], [25.7, 37.7, 2], [25.9, 63.6, 2], [27.2, 39.9, 2], [28.5, 44.3, 2], [36.9, 70.0, 4], [45.3, 104.6, 4], [46.8, 92.6, 2], [92.6, 137.4, 6], [141.3, 72.2, 2], [306.3, 435.9, 10], [558.5, 794.4, 4], [717.5, 1013.4, 6]], "BEB_cross_section_Å²": {"10 eV": 0.306, "12 eV": 0.754, "15 eV": 1.73, "20 eV": 4.65, "30 eV": 10.6, "50 eV": 17.0, "70 eV": 19.5, "100 eV": 20.4, "200 eV": 18.2, "500 eV": 11.9, "1000 eV": 7.56}, "its_peak": {"eV": 102, "Å²": 20.4}, "BEB_rate_coefficient_for_Maxwellian_electrons_m³_per_s": {"kT = 2 eV": {"value": 4.2e-16, "with_the_methods'_highest_and_lowest_ionisation_energies": [3.9e-16, 5.1e-16]}, "kT = 3 eV": {"value": 2.9e-15, "with_the_methods'_highest_and_lowest_ionisation_energies": [2.8e-15, 3.3e-15]}, "kT = 5 eV": {"value": 1.9e-14, "with_the_methods'_highest_and_lowest_ionisation_energies": [1.8e-14, 2e-14]}, "kT = 10 eV": {"value": 1.1e-13, "with_the_methods'_highest_and_lowest_ionisation_energies": [1.1e-13, 1.1e-13]}}, "on_G₀W₀'s_levels": {"G₀W₀_levels_[binding_eV,kinetic_eV,electrons,make-up]": [[8.5, 45.5, 2, "59% C 2p, 35% O 2p"], [8.6, 121.1, 2, "52% O 2p, 25% Cu 3d"], [9.6, 199.8, 2, "63% Cu 3d"], [10.1, 226.6, 2, "80% Cu 3d"], [10.2, 169.6, 2, "54% Cu 3d, 30% O 2p"], [10.5, 225.3, 2, "85% Cu 3d"], [10.9, 157.5, 4, "51% Cu 3d, 23% O 2p"], [12.3, 82.6, 2, "46% O 2p, 23% C 2p"], [12.9, 52.3, 2, "40% C 2p, 31% O 2p"], [13.6, 43.9, 2, "53% C 2p, 30% H 1s"], [13.7, 60.3, 2, "41% C 2p, 20% H 1s"], [14.1, 82.0, 2, "31% F 2p"], [14.2, 34.0, 2, "53% C 2p, 34% H 1s"], [14.4, 47.4, 2, "49% C 2p, 38% O 2p"], [14.9, 32.0, 4, "59% C 2p"], [16.0, 43.1, 2, "50% C 2p"], [16.2, 56.7, 2, "42% O 2p, 37% C 2p"], [16.3, 93.1, 2, "100% F 2p"], [16.8, 87.0, 4, "92% F 2p"], [17.4, 55.8, 2, "41% O 2p"], [17.9, 82.1, 4, "98% F 2p"], [19.1, 47.4, 2, "41% C 2p, 27% C 2s"], [19.2, 62.4, 2, "70% F 2p, 20% P 3p"], [19.9, 76.4, 4, "83% F 2p"], [22.5, 42.5, 2, "37% C 2s, 25% C 2p"], [23.0, 59.7, 2, "48% F 2p, 21% P 3s"], [23.7, 41.0, 2, "48% C 2s, 22% C 2p"], [24.4, 45.2, 2, "54% C 2s, 22% C 2p"], [31.1, 70.6, 4, "57% O 2s"], [38.8, 105.3, 4, "88% F 2s"], [40.3, 90.1, 2, "75% F 2s"], [79.6, 137.3, 6, "100% Cu 3p", "DFT's"], [123.4, 72.0, 2, "99% Cu 3s", "DFT's"], [280.3, 435.5, 10, "99% C 1s", "DFT's"], [522.5, 793.8, 4, "100% O 1s", "DFT's"], [675.5, 1012.8, 6, "100% F 1s", "DFT's"]], "BEB_cross_section_Å²": {"10 eV": 0.354, "12 eV": 1.11, "15 eV": 2.76, "20 eV": 7.01, "30 eV": 14.4, "50 eV": 21.7, "70 eV": 24.2, "100 eV": 24.9, "200 eV": 21.8, "500 eV": 14.0, "1000 eV": 8.88}, "its_peak": {"eV": 95, "Å²": 24.9}, "BEB_rate_coefficient_for_Maxwellian_electrons_m³_per_s": {"kT = 2 eV": 6e-16, "kT = 3 eV": 4.3e-15, "kT = 5 eV": 2.7e-14, "kT = 10 eV": 1.5e-13}, "agreement": "Its first level, at 8.45 eV, is 1% above ωB97M-V's vertical ionisation energy. Its peak is 22% above that on Hartree–Fock's levels, and its rate at kT = 3 eV is 47% above theirs."}, "in_ωB97M-V": {"dipole_moment_D": 0.97, "mean_polarisability_Å³": 17.8}, "atoms_in_ωB97X-D3(BJ)_Å": "Cu 0.000 0.000 0.000; C 3.015 -0.470 2.910; C 2.042 0.184 1.953; O 1.320 -0.622 1.286; C 2.011 1.591 1.873; C 1.173 2.359 1.039; C 1.279 3.867 1.087; O 0.308 1.907 0.223; H 3.621 0.258 3.466; H 2.450 -1.095 3.620; H 3.677 -1.141 2.342; H 2.701 2.138 2.516; H 2.036 4.219 1.801; H 0.297 4.285 1.358; H 1.524 4.239 0.080; F -2.867 -0.865 -0.959; P -1.343 -1.035 -1.239; F -1.297 -2.592 -1.325; F -1.331 -0.724 -2.766", "notes_on_the_results": {"doubts": ["In r²SCAN-D4, Cu(acac)(PF3)⁺ at the neutral's structure slid away from the electronic state that it started in."]}, "run_times": ["ωB97X-D3(BJ) relaxations of a neutral species, with its vibrations, and its single points in four functionals and with spin–orbit coupling, and its ions at that structure, its Hartree–Fock orbitals and its dipole in small fields, in PySCF (19 atoms): 1,647 s on 16 vCPUs (AMD EPYC).", "ωB97X-D3(BJ) single points of a neutral and its cation, with the neutral's Hartree–Fock orbitals and G0W0 levels, in PySCF (19 atoms): 283 s on 16 vCPUs (Intel Xeon)."]}